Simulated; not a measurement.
{"formula": "NaLuTe2", "space_group": "R-3m", "property": "refractive index and optical absorption", "method": {"name": "r²SCAN+rVV10 by independent particles, moved to HSE06's gap, without excitons, local fields, phonons or spin–orbit coupling", "program": "dft", "known_error": "In our tests on 54 crystals with direct gaps over 1.2 eV, it missed the refractive index measured below the gap by 3% on average, while Abbe numbers were about a quarter too high, and absorption near the edge was often only half the measured."}, "notes": ["If p, d or f levels of Te form a band edge, spin–orbit coupling mixes them, which can shrink the spread between polarisations.", "The onsets share the error of HSE06's gap. In our tests on 150 semiconductors to which it gave 1 to 4 eV, HSE06 missed the measured gap by 0.3 eV on average, and was up to about 1 eV too narrow in ionic ones.", "The remaining notes are on the crystal's structure and ground state.", "The gap in r²SCAN+rVV10 is typically 20 to 30% too narrow, by our tests.", "With spin–orbit coupling a gap in r²SCAN+rVV10 is usually too narrow, so it needn't be nearer the real one than the gap without."], "caution": "Some of these results are doubtful; see the notes after them.", "values": {"refractive_index_at_long_wavelengths": 2.58, "electronic_permittivity": 6.67, "refractive_index_at_589_nm": 2.83, "refractive_index_at_589_nm_by_polarisation": {"across c": 2.92, "along c": 2.65}, "birefringence_at_long_wavelengths": 0.165, "birefringence_at_589_nm": 0.267, "abbe_number": null, "onset_of_direct_absorption_at_1_per_μm_eV": 3.22, "onset_above_band_gap_eV": 1.34, "onset_of_direct_absorption_at_10_per_μm_eV": 3.3, "direct_absorption_at_589_nm_per_μm": 0, "efficiency_of_an_ideal_solar_cell_0.5_μm_thick_by_direct_absorption_percent": 1.4}, "structure": {"cell": {"a": 4.321, "c": 22.287}, "sites": [["Na", "3a", 0, 0, 0], ["Lu", "3b", 0, 0, 0.5], ["Te", "6c", 0, 0, 0.2435]], "relaxed_in": "r²SCAN+rVV10", "starting_structure": "a calculated one, made by putting other elements into a structure from the Materials Project or the Crystallography Open Database and relaxing it with the learned potential PET-OMat"}, "ground_state": {"method": "r²SCAN+rVV10", "program": "dft", "energy_above_hull_meV_per_atom": 0, "magnetic_order": "none"}, "notes_on_the_results": {"notes": ["Every transition is moved up by 0.52 eV, which makes the least direct gap 3.22 eV, as in HSE06. The band gap in HSE06 is 1.88 eV, and without phonons nothing is absorbed between the two.", "The transition across r²SCAN+rVV10's least direct gap, at Γ, is allowed: its Kane energy 2|p|²/m is 3.41 eV, as a mean over polarisations (5.0 across c and 0.29 along c). Several states lie at each end, and the Kane energy is summed over those at one end. Another strong transition lies only 0.06 eV higher, and isn't counted.", "Some polarisation reaches 1 per μm at 3.22 eV, and at 3.34 eV all of them do, a spread of 0.12 eV. By axis, it is first reached at 3.22 eV across c and 3.34 eV along c.", "Up to 10 eV, the mean ε₂, smoothed by 0.1 eV, has peaks of 16 at 3.5 eV, 12 at 5.6 eV and 3.7 at 8.8 eV.", "The mean index rises by 0.2493 from 656 to 486 nm, for an Abbe number of 7.3, which doesn't count, since with phonons the crystal would absorb some of that light across its indirect gap.", "Sunlight (AM1.5G) offers 17.4 mA/cm² above the band gap of 1.88 eV, of which a film 500 nm thick on a mirror, with no reflection at its front, absorbs 1.0 by direct transitions. With only the radiative loss of a perfect absorber with that gap, a film's efficiency would be 1.4%. With so indirect a gap a real film also absorbs with a phonon's help, as silicon does, and could be far more efficient.", "Spin–orbit coupling, which is left out, narrows the least direct gap by 0.43 eV, and may move the onsets by as much. A solar cell's efficiency could be far from this one."]}, "run_times": {"this_property": ["HSE06 single point with band energies (4 atoms, 81 k-points, bands at 4 k-points): 13 s on 16 vCPUs (Intel Xeon).", "r²SCAN+rVV10 single point with independent-particle optics (4 atoms, 196 k-points, 60 bands, k·p interpolation between the k-points): 52 s on 4 vCPUs (AMD EPYC).", "r²SCAN+rVV10 single point with independent-particle optics (4 atoms, 196 k-points, 1 k-point for the optics, 15 empty bands): 13 s on 4 vCPUs (Intel Xeon).", "Together these used 7.8 vCPU-minutes."]}}